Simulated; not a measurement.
{"material": "amorphous Zr₃₆Ta₃₃Si₃₁ oxide", "family": "amorphous high-κ oxides", "design": {"base": "Zr", "second": "Si", "second_percent": 31, "third": "Ta", "third_percent": 33, "fourth": null, "fourth_percent": 0, "nitrogen": 0}, "nominal_atomic_percent": {"O": 68.4, "Si": 9.79, "Ta": 10.43, "Zr": 11.37}, "method": "One cell of this glass, which learned potentials quenched from the melt and DFT then relaxed. One cell's values scatter about the glass's. Springs kept the hot anions from pairing. So fast a quench leaves more disorder than a real glass has, and the composition may really crystallise or unmix. VASP then calculated the cells in r²SCAN+rVV10 at one k-point, without spin. A cell counts as relaxed if no force is over 0.15 eV/Å. A learned potential proposes how the ions follow a strain or a field, and directions in which it slides are pinned. That can leave one cell's modulus a fifth too high. The moduli are Voigt's averages, an upper bound. Neighbours are counted within 1.32 times the cation's usual distance to its three nearest anions, and their means are over the cations. The mean bond length averages each kind of bond's median. The formation energy is from the elements' crystals and molecules, whose runs had their own cutoff and k-meshes, with no correction. The electrons' responses are plain r²SCAN's. The spectrum is of independent electrons on a finer mesh, with the empty bands raised by HSE06's shift. Tauc's line is fitted where α is 30,000 to 200,000 per cm, and no gap is given where it ends well below the cells' lowest transitions. The index is at 633 nm, from ε∞ in a finite field, with that spectrum's dispersion.", "check_against_measurements": {"summary": "Against measurements on dense films and bulk glasses of oxides and oxynitrides, this method's mean error, and its root-mean-square error in a change, were: density 1% low and 5% (45 cases); Young's modulus 18% low and 21% (29 cases); index 1% high and 3% (34 cases); dielectric constant κ 3% low and 37% (76 cases); Tauc gap 13% low and 23% (31 cases, and 1 with no value). Over amorphous materials of all sorts, they were 1% high and 2% for 50 bond lengths, and 1% high and 13% for 53 coordination numbers. No formation energy or thermal conductivity was compared.", "properties": {"density": {"bar": "met", "least_change_taken_as_resolved": "12%"}, "Young's modulus": {"bar": "missed, with an error in a change of 21% (23% among films), against a bar of 11% and 64% for predicting no change", "least_change_taken_as_resolved": "26%"}, "refractive index": {"bar": "missed, with an error in a change of 4.1% among films, against a bar of 3.5% and 19% for predicting no change", "least_change_taken_as_resolved": "7%"}, "dielectric constant κ": {"bar": "missed, with an error in a change of 37% (45% among films), against a bar of 15% and 90% for predicting no change", "least_change_taken_as_resolved": "57%"}, "Tauc gap": {"bar": "missed, with an error in a change of 23%, against a bar of 9% and 39% for predicting no change", "least_change_taken_as_resolved": "26%"}, "mean bond length": {"bar": "missed, with an error in a change of 2.7% among films, against a bar of 2% and 22% for predicting no change", "least_change_taken_as_resolved": "4%"}, "mean coordination number": {"bar": "missed, with an error in a change of 13% (15% among films), against a bar of 10% and 69% for predicting no change", "least_change_taken_as_resolved": "17%"}}}, "known_limit": "In the comparison with measurements, five of nine films with much La or Zr had a calculated κ of 1.6 to 1.8 times the measured one, though two of LaLuO₃ had a third too little. So a rise in κ that comes from adding either may not be real.", "atoms_in_the_cell": {"O": 67, "Si": 10, "Ta": 10, "Zr": 11}, "density_g_per_cm3": 5.139, "youngs_modulus_gpa": 79.608, "mean_coordination": 5.129, "mean_bond_length_angstrom": 1.925, "formation_energy_ev_per_atom": -3.174, "static_dielectric_constant": 12.084, "refractive_index": 1.919, "tauc_gap_ev": 5.103, "bulk_modulus_gpa": 36.688, "shear_modulus_gpa": 34.966, "electronic_dielectric_constant": 3.568, "hse06_gap_between_levels_at_gamma_ev": 5.16, "failures": [], "structure_from_the_learned_potential": {"cubic_cell_side_angstrom": 11.086, "positions_angstrom": {"O": [[6.147, 9.509, 4.697], [0.636, 0.347, 5.008], [9.443, 0.176, 10.653], [10.074, 1.995, 8.999], [5.34, 0.349, 3.385], [4.361, 2.932, 7.222], [10.836, 6.924, 2.67], [5.092, 6.627, 0.213], [5.677, 4.084, 2.496], [2.043, 1.09, 7.382], [7.677, 0.678, 8.441], [8.002, 3.516, 0.254], [10.512, 4.823, 8.697], [9.909, 0.249, 6.868], [3.452, 4.938, 9.952], [5.085, 8.544, 9.476], [5.105, 0.777, 9.056], [1.397, 8.448, 0.933], [7.788, 3.52, 8.652], [9.514, 0.067, 2.151], [1.067, 0.152, 0.973], [10.942, 7.08, 9.794], [10.564, 2.983, 0.43], [7.06, 1.988, 3.451], [2.203, 2.306, 10.225], [3.792, 2.405, 3.525], [2.546, 7.2, 9.102], [3.375, 9.964, 1.834], [7.672, 9.206, 2.548], [1.852, 4.25, 7.984], [9.863, 1.798, 4.528], [5.249, 7.607, 3.073], [3.876, 5.473, 3.651], [3.37, 6.42, 6.026], [5.961, 6.47, 5.464], [9.696, 5.566, 0.592], [1.471, 5.768, 4.155], [5.128, 6.197, 7.962], [0.397, 8.046, 4.987], [9.868, 8.465, 0.489], [0.426, 10.962, 9.104], [5.647, 3.464, 9.912], [3.25, 10.319, 4.888], [4.843, 1.898, 0.756], [2.203, 3.379, 5.247], [4.736, 8.544, 6.786], [10.042, 5.843, 5.007], [3.13, 3.854, 1.322], [7.455, 8.073, 10.959], [1.047, 10.009, 3.073], [1.276, 9.705, 6.868], [9.24, 3.738, 2.578], [1.3, 5.669, 0.334], [5.563, 0.259, 6.576], [8.357, 7.972, 4.852], [7.259, 5.706, 10.22], [8.778, 4.107, 6.267], [8.21, 10.691, 4.721], [2.925, 10.146, 8.787], [11.018, 2.619, 6.658], [7.41, 5.062, 4.246], [8.964, 9.212, 8.834], [7.059, 6.221, 1.85], [2.804, 8.059, 4.056], [8.422, 6.666, 7.757], [0.944, 2.503, 2.719], [7.152, 2.081, 5.933]], "Si": [[1.645, 10.743, 8.067], [6.699, 6.729, 0.373], [1.797, 9.866, 1.574], [10.633, 1.25, 5.864], [2.918, 6.498, 4.483], [0.042, 6.674, 4.226], [7.673, 9.222, 4.155], [9.403, 4.005, 0.995], [7.15, 4.043, 10.076], [4.835, 6.973, 6.539]], "Ta": [[6.559, 0.519, 4.951], [1.558, 9.595, 5.007], [9.327, 11.056, 8.711], [0.063, 7.01, 0.803], [4.308, 6.833, 9.54], [2.526, 2.89, 6.969], [9.672, 3.486, 7.861], [3.73, 3.226, 10.814], [5.307, 2.227, 2.52], [5.88, 5.844, 3.34]], "Zr": [[4.772, 10.061, 8.201], [4.439, 9.424, 3.473], [6.084, 1.971, 7.911], [2.327, 3.734, 3.246], [8.643, 9.852, 0.919], [8.235, 6.243, 5.836], [1.349, 5.612, 9.421], [0.302, 1.456, 10.606], [0.0, 0.791, 2.978], [8.949, 7.347, 9.516], [8.39, 3.266, 4.321]]}}, "structure_relaxed_by_dft": {"cubic_cell_side_angstrom": 11.042, "positions_angstrom": {"O": [[6.135, 9.497, 4.696], [0.614, 0.31, 4.999], [9.401, 0.177, 10.615], [9.961, 1.962, 8.962], [5.359, 0.354, 3.34], [4.336, 2.94, 7.128], [10.769, 6.917, 2.64], [5.075, 6.598, 0.285], [5.628, 4.1, 2.432], [2.079, 1.04, 7.335], [7.541, 0.583, 8.447], [7.958, 3.511, 0.253], [10.469, 4.793, 8.734], [9.805, 0.255, 6.843], [3.471, 4.868, 9.92], [5.108, 8.514, 9.459], [4.958, 0.878, 9.03], [1.46, 8.426, 0.91], [7.756, 3.509, 8.599], [9.445, 0.086, 2.136], [1.052, 0.163, 0.959], [10.985, 7.061, 9.764], [10.524, 3.028, 0.392], [6.989, 2.063, 3.494], [2.166, 2.257, 10.105], [3.763, 2.369, 3.519], [2.578, 7.158, 9.112], [3.39, 9.989, 1.81], [7.652, 9.157, 2.55], [1.846, 4.24, 7.918], [9.84, 1.808, 4.512], [5.234, 7.599, 3.038], [3.846, 5.456, 3.623], [3.332, 6.407, 6.007], [5.922, 6.505, 5.44], [9.619, 5.607, 0.494], [1.443, 5.734, 4.125], [5.121, 6.177, 7.93], [0.382, 7.985, 4.979], [9.864, 8.445, 0.472], [0.4, 10.927, 9.05], [5.636, 3.428, 9.829], [3.249, 10.282, 4.878], [4.896, 1.818, 0.707], [2.161, 3.352, 5.182], [4.689, 8.544, 6.788], [9.943, 5.775, 4.922], [3.158, 3.701, 1.272], [7.453, 8.028, 10.945], [1.045, 9.964, 3.054], [1.289, 9.623, 6.862], [9.22, 3.801, 2.552], [1.307, 5.596, 0.386], [5.521, 0.29, 6.557], [8.356, 7.981, 4.89], [7.185, 5.686, 10.17], [8.768, 4.11, 6.256], [8.198, 10.691, 4.698], [2.913, 10.073, 8.814], [11.013, 2.581, 6.664], [7.329, 5.025, 4.275], [8.945, 9.128, 8.851], [7.09, 6.182, 1.877], [2.791, 8.035, 4.029], [8.41, 6.598, 7.76], [0.912, 2.501, 2.679], [7.186, 2.085, 5.951]], "Si": [[1.65, 10.673, 8.054], [6.688, 6.697, 0.415], [1.812, 9.856, 1.56], [10.583, 1.229, 5.85], [2.883, 6.472, 4.461], [0.01, 6.629, 4.191], [7.664, 9.209, 4.157], [9.365, 4.047, 0.959], [7.122, 4.028, 10.023], [4.792, 6.974, 6.528]], "Ta": [[6.538, 0.554, 4.94], [1.554, 9.534, 4.996], [9.237, 10.978, 8.68], [0.125, 7.019, 0.794], [4.336, 6.794, 9.541], [2.493, 2.857, 6.904], [9.643, 3.475, 7.841], [3.75, 3.103, 10.694], [5.27, 2.238, 2.485], [5.841, 5.831, 3.324]], "Zr": [[4.764, 10.059, 8.211], [4.434, 9.414, 3.451], [6.046, 2.003, 7.866], [2.312, 3.717, 3.182], [8.591, 9.802, 0.895], [8.17, 6.234, 5.834], [1.387, 5.551, 9.411], [0.27, 1.452, 10.551], [11.024, 0.779, 2.967], [8.965, 7.237, 9.532], [8.404, 3.303, 4.307]]}}, "run_times": ["melt and quench on the learned potential PET-MAD-S 1.6 (with VASP's single points, to correct its pressure), 6 runs (98 to 102 atoms): 5,933 to 6,656 s each on 4 vCPUs (AMD EPYC, Intel Xeon).", "r²SCAN+rVV10 relaxation in VASP, 6 runs (98 to 102 atoms): 404 to 1,413 s each on 16 vCPUs (AMD EPYC, Intel Xeon).", "r²SCAN response to a field in VASP, 4 runs (98 atoms): 2,611 to 3,160 s each on 16 vCPUs (AMD EPYC).", "r²SCAN+rVV10 force constants in VASP, 4 runs (98 atoms): 456 to 921 s each on 16 vCPUs (AMD EPYC).", "r²SCAN+rVV10 elastic constants in VASP, 5 runs (98 to 102 atoms): 624 to 1,591 s each on 16 vCPUs (AMD EPYC, Intel Xeon).", "HSE06 levels in VASP, 4 runs (98 atoms): 310 to 538 s each on 16 vCPUs (AMD EPYC).", "r²SCAN optical spectrum in VASP, 4 runs (98 atoms): 636 to 972 s each on 16 vCPUs (AMD EPYC, Intel Xeon).", "r²SCAN+rVV10 elastic constants in VASP, with no result: 1,078 s on 16 vCPUs (AMD EPYC)."]}